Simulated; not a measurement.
{"series": "on bare Mo(110): first a precursor of Si dissociates at its bond to F; and in this step the two parts join again and leave", "what_changes": "the rest of the precursor", "about": "These values are gathered from the members' own records, and the series may have further members that aren't given here. A pair of members is compared in the methods that have both. The methods disagree on it if two put it in opposite orders, each by more than any stated margin, and it's otherwise too close to tell if one is within that margin. Signs are counted likewise. A percentage is null where the mean size is within the margin. Agreement between methods doesn't show that they're right.", "quantities": [{"quantity": "the barrier from the lowest earlier minimum on the surface to the saddle, in eV", "methods_and_checks": ["Plane-wave PAW DFT on slabs in the DFT code, with no zero-point terms. A learned potential proposed the structures, r²SCAN+rVV10 converged them, and any other method is a single point on those. This sort of step hasn't been checked against measurements. Where 17 of our saddles' energies from the gas were set against experiments, mostly for small molecules on silicon and metals, r²SCAN+rVV10 was off by 0.38 eV on average (70% of their mean size), and too low in 16. On the same structures the error was 0.30 eV (55%) in rev-vdW-DF2, 0.28 eV (51%) in RPBE. RPBE has no dispersion term, so can put a state that dispersion binds, as it does a large adsorbed molecule, far too high. The methods' agreement is therefore also counted without it."], "members": [{"member": "SiF₄", "note": "Its own record lists a doubt. No saddle was sought for its molecule's release from the metal.", "r²SCAN+rVV10": 0.72, "rev-vdW-DF2": 0.68, "RPBE": 0.73}, {"member": "SiMe₃F", "r²SCAN+rVV10": 1.37, "rev-vdW-DF2": 1.27, "RPBE": 1.19}], "agreement": {"margin": 0.03, "all methods but RPBE": {"on_each_member's_sign": {"agree": 2, "disagree": 0}, "on_each_pair's_order": {"agree": 1, "disagree": 0}}, "all methods": {"on_each_member's_sign": {"agree": 2, "disagree": 0}, "on_each_pair's_order": {"agree": 1, "disagree": 0}}, "rev-vdW-DF2 against r²SCAN+rVV10": {"on_each_member's_sign": {"agree": 2, "disagree": 0}, "on_each_pair's_order": {"agree": 1, "disagree": 0}, "mean_difference": -0.07, "mean_absolute_difference_as_percent_of_the_mean_size": 6.7, "mean_absolute_difference_in_changes_between_members_as_percent_of_their_mean_size": 9.2}, "RPBE against r²SCAN+rVV10": {"on_each_member's_sign": {"agree": 2, "disagree": 0}, "on_each_pair's_order": {"agree": 1, "disagree": 0}, "mean_difference": -0.085, "mean_absolute_difference_as_percent_of_the_mean_size": 9.1, "mean_absolute_difference_in_changes_between_members_as_percent_of_their_mean_size": 29.2}}}, {"quantity": "the largest rise on the whole way from the reactants to the products, any desorption included, in eV", "methods_and_checks": ["Plane-wave PAW DFT on slabs in the DFT code, with no zero-point terms. A learned potential proposed the structures, r²SCAN+rVV10 converged them, and any other method is a single point on those. This sort of step hasn't been checked against measurements. Where 17 of our saddles' energies from the gas were set against experiments, mostly for small molecules on silicon and metals, r²SCAN+rVV10 was off by 0.38 eV on average (70% of their mean size), and too low in 16. On the same structures the error was 0.30 eV (55%) in rev-vdW-DF2, 0.28 eV (51%) in RPBE. RPBE has no dispersion term, so can put a state that dispersion binds, as it does a large adsorbed molecule, far too high. The methods' agreement is therefore also counted without it."], "members": [{"member": "SiF₄", "note": "Its own record lists a doubt. No saddle was sought for its molecule's release from the metal.", "r²SCAN+rVV10": 1.46, "rev-vdW-DF2": 1.21, "RPBE": 0.73}, {"member": "SiMe₃F", "r²SCAN+rVV10": 1.41, "rev-vdW-DF2": 1.27, "RPBE": 1.19}], "agreement": {"margin": 0.03, "all methods but RPBE": {"on_each_member's_sign": {"agree": 2, "disagree": 0}, "on_each_pair's_order": {"agree": 0, "disagree": 1}}, "all methods": {"on_each_member's_sign": {"agree": 2, "disagree": 0}, "on_each_pair's_order": {"agree": 0, "disagree": 1}}, "rev-vdW-DF2 against r²SCAN+rVV10": {"on_each_member's_sign": {"agree": 2, "disagree": 0}, "on_each_pair's_order": {"agree": 0, "disagree": 1}, "mean_difference": -0.195, "mean_absolute_difference_as_percent_of_the_mean_size": 13.6, "mean_absolute_difference_in_changes_between_members_as_percent_of_their_mean_size": 220.0}, "RPBE against r²SCAN+rVV10": {"on_each_member's_sign": {"agree": 2, "disagree": 0}, "on_each_pair's_order": {"agree": 0, "disagree": 1}, "mean_difference": -0.475, "mean_absolute_difference_as_percent_of_the_mean_size": 33.1, "mean_absolute_difference_in_changes_between_members_as_percent_of_their_mean_size": 1020.0}}}, {"quantity": "the reaction energy, in eV", "methods_and_checks": ["Plane-wave PAW DFT on slabs in the DFT code, with no zero-point terms. A learned potential proposed the structures, r²SCAN+rVV10 converged them, and any other method is a single point on those. This sort of step hasn't been checked against measurements. Where 17 of our saddles' energies from the gas were set against experiments, mostly for small molecules on silicon and metals, r²SCAN+rVV10 was off by 0.38 eV on average (70% of their mean size), and too low in 16. On the same structures the error was 0.30 eV (55%) in rev-vdW-DF2, 0.28 eV (51%) in RPBE. RPBE has no dispersion term, so can put a state that dispersion binds, as it does a large adsorbed molecule, far too high. The methods' agreement is therefore also counted without it."], "members": [{"member": "SiF₄", "note": "Its own record lists a doubt. No saddle was sought for its molecule's release from the metal.", "r²SCAN+rVV10": 1.46, "rev-vdW-DF2": 1.21, "RPBE": 0.34}, {"member": "SiMe₃F", "r²SCAN+rVV10": 1.41, "rev-vdW-DF2": 1.13, "RPBE": -0.21}], "agreement": {"margin": 0.03, "all methods but RPBE": {"on_each_member's_sign": {"agree": 2, "disagree": 0}, "on_each_pair's_order": {"agree": 1, "disagree": 0}}, "all methods": {"on_each_member's_sign": {"agree": 1, "disagree": 1}, "on_each_pair's_order": {"agree": 1, "disagree": 0}}, "rev-vdW-DF2 against r²SCAN+rVV10": {"on_each_member's_sign": {"agree": 2, "disagree": 0}, "on_each_pair's_order": {"agree": 1, "disagree": 0}, "mean_difference": -0.265, "mean_absolute_difference_as_percent_of_the_mean_size": 18.5, "mean_absolute_difference_in_changes_between_members_as_percent_of_their_mean_size": 60.0}, "RPBE against r²SCAN+rVV10": {"on_each_member's_sign": {"agree": 1, "disagree": 1}, "on_each_pair's_order": {"agree": 1, "disagree": 0}, "mean_difference": -1.37, "mean_absolute_difference_as_percent_of_the_mean_size": 95.5, "mean_absolute_difference_in_changes_between_members_as_percent_of_their_mean_size": 1000.0}}}]}